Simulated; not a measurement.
{"material": "amorphous Si₃N₄ on GaN", "family": "amorphous insulators on GaN and silicon carbide", "design": {"channel": "GaN", "host": "Si", "guest": null, "share": 0.4, "nitrogen": 1}, "what": "one periodic stack of amorphous Si₃N₄ and GaN(0001), with two interfaces", "formula": "Ga120H18N206Si60", "method": "Quenched from the melt with the learned potential PET-MAD, and partly relaxed in r²SCAN with the channel's inner planes held. The barriers use this stack's line-up, HSE06 edges for the channel, and dielectric-dependent PBE0 edges for the vibrating glass. The channel is two mirrored halves, whose backs are capped with hydrogen and face each other across a gap.", "check_against_measurements": {"summary": "Barriers for holes were compared with 18 photoemission values from three groups, mostly of simple oxides on GaN. A change of insulator within one group's values was 0.63 eV off, against 1.03 eV for predicting no change, but among the metal oxides alone it was hardly better than predicting no change. Barriers for electrons failed the same check (1.6 eV off, no better than no change), and oxynitrides, the interface's own dipole and the other properties are unchecked.", "properties": {"barrier for holes": {"bar": "missed, with an error in a change of 0.63 eV, where 0.5 was allowed and predicting no change gives 1.03", "least_change_taken_as_resolved": "0.65 eV"}}, "failed": {"barrier for electrons": "an error in a change of 1.63 eV, against a bar of 0.50 and 1.60 for predicting no change"}}, "known_limit": "Against 12 measured cases on GaN and SiC, ten of this method's conduction edges were within about 0.8 eV, as often high as low. MgO's was about 3 eV too low, and that of an oxide of Al and Ti 1.5 eV too high. So a change in the barrier for electrons between insulators was no better than predicting none.", "caveats": ["By our own rule, a cell is partly crystallised if its cations' strongest Bragg peak is over half a perfect crystal's. Glassy ones have 0.15 to 0.4 of it, and some lie between.", "The hybrid's gaps of these glasses can miss those of real films by about 2 eV either way. Silica's is 9.9 eV against a measured 8.9 (Afanas'ev and Stesmans, 2000), and MgO's barriers on GaN are 2.3 eV for holes and 0.1 for electrons, against a measured 1.2 and 2.8 (Supardan and colleagues, 2019)."], "against_photoemission": "In this design's mean, the barrier for holes is 0.41 eV above one group's measured value.", "quench_ps": 13.8, "partly_crystallised": false, "strongest_bragg_peak_of_the_cations": 0.285, "barriers_ev": {"electrons": 0.432, "holes": 1.069}, "r2scan_gap_at_one_k_point_ev": 0.06, "largest_force_left_ev_angstrom": 0.084, "structure_from_learned_potential": {"lattice_angstrom": [[9.567, 5.524, 0.0], [-9.567, 5.524, 0.0], [0.0, 0.0, 47.104]], "sites_fractional": [["Ga", 0.997, 0.4964, 0.5936], ["Ga", 0.1679, 0.8368, 0.5974], ["Ga", 0.0013, 0.0061, 0.5989], ["Ga", 0.1644, 0.3364, 0.595], ["Ga", 0.3347, 0.6649, 0.5977], ["Ga", 0.3375, 0.1781, 0.5987], ["Ga", 0.5099, 0.5063, 0.5974], ["Ga", 0.6785, 0.8334, 0.5918], ["Ga", 0.4914, 0.9932, 0.5973], ["Ga", 0.6621, 0.3295, 0.5973], ["Ga", 0.8413, 0.6658, 0.592], ["Ga", 0.8175, 0.1552, 0.5968], ["N", 0.1704, 0.6681, 0.5818], ["N", 0.3311, 0.0056, 0.5833], ["N", 0.1685, 0.1705, 0.5827], ["N", 0.3389, 0.5028, 0.5831], ["N", 0.5019, 0.8306, 0.5834], ["N", 0.5019, 0.3381, 0.582], ["N", 0.6711, 0.664, 0.5796], ["N", 0.8402, 0.0066, 0.5807], ["N", 0.6574, 0.1625, 0.5817], ["N", 0.8294, 0.4919, 0.5807], ["N", 0.0055, 0.8416, 0.5821], ["N", 0.9908, 0.3252, 0.5821], ["Ga", 0.1679, 0.6676, 0.5409], ["Ga", 0.3329, 0.0016, 0.5417], ["Ga", 0.1672, 0.1665, 0.5416], ["Ga", 0.3349, 0.5009, 0.5413], ["Ga", 0.4994, 0.8332, 0.5412], ["Ga", 0.5002, 0.3337, 0.5413], ["Ga", 0.6663, 0.6651, 0.5394], ["Ga", 0.836, 0.0024, 0.5402], ["Ga", 0.6656, 0.1666, 0.541], ["Ga", 0.8319, 0.4975, 0.54], ["Ga", 0.002, 0.8362, 0.5409], ["Ga", 0.9982, 0.3313, 0.5408], ["N", 0.0, 0.5, 0.5269], ["N", 0.1667, 0.8333, 0.5269], ["N", 0.0, 0.0, 0.5269], ["N", 0.1667, 0.3333, 0.5269], ["N", 0.3333, 0.6667, 0.5269], ["N", 0.3333, 0.1667, 0.5269], ["N", 0.5, 0.5, 0.5269], ["N", 0.6667, 0.8333, 0.5269], ["N", 0.5, 0.0, 0.5269], ["N", 0.6667, 0.3333, 0.5269], ["N", 0.8333, 0.6667, 0.5269], ["N", 0.8333, 0.1667, 0.5269], ["Ga", 0.0, 0.5, 0.4854], ["Ga", 0.1667, 0.8333, 0.4854], ["Ga", 0.0, 0.0, 0.4854], ["Ga", 0.1667, 0.3333, 0.4854], ["Ga", 0.3333, 0.6667, 0.4854], ["Ga", 0.3333, 0.1667, 0.4854], ["Ga", 0.5, 0.5, 0.4854], ["Ga", 0.6667, 0.8333, 0.4854], ["Ga", 0.5, 0.0, 0.4854], ["Ga", 0.6667, 0.3333, 0.4854], ["Ga", 0.8333, 0.6667, 0.4854], ["Ga", 0.8333, 0.1667, 0.4854], ["N", 0.1667, 0.6667, 0.4718], ["N", 0.3333, 1.0, 0.4718], ["N", 0.1667, 0.1667, 0.4718], ["N", 0.3333, 0.5, 0.4718], ["N", 0.5, 0.8333, 0.4718], ["N", 0.5, 0.3333, 0.4718], ["N", 0.6667, 0.6667, 0.4718], ["N", 0.8333, 1.0, 0.4718], ["N", 0.6667, 0.1667, 0.4718], ["N", 0.8333, 0.5, 0.4718], ["N", 0.0, 0.8333, 0.4718], ["N", 1.0, 0.3333, 0.4718], ["Ga", 0.1667, 0.6667, 0.4302], ["Ga", 0.3333, 1.0, 0.4302], ["Ga", 0.1667, 0.1667, 0.4302], ["Ga", 0.3333, 0.5, 0.4302], ["Ga", 0.5, 0.8333, 0.4302], ["Ga", 0.5, 0.3333, 0.4302], ["Ga", 0.6667, 0.6667, 0.4302], ["Ga", 0.8333, 1.0, 0.4302], ["Ga", 0.6667, 0.1667, 0.4302], ["Ga", 0.8333, 0.5, 0.4302], ["Ga", 0.0, 0.8333, 0.4302], ["Ga", 1.0, 0.3333, 0.4302], ["N", 0.0, 0.5, 0.4166], ["N", 0.1667, 0.8333, 0.4166], ["N", 0.0, 0.0, 0.4166], ["N", 0.1667, 0.3333, 0.4166], ["N", 0.3333, 0.6667, 0.4166], ["N", 0.3333, 0.1667, 0.4166], ["N", 0.5, 0.5, 0.4166], ["N", 0.6667, 0.8333, 0.4166], ["N", 0.5, 0.0, 0.4166], ["N", 0.6667, 0.3333, 0.4166], ["N", 0.8333, 0.6667, 0.4166], ["N", 0.8333, 0.1667, 0.4166], ["Ga", 0.0, 0.5, 0.3751], ["Ga", 0.1667, 0.8333, 0.3751], ["Ga", 0.0, 0.0, 0.3751], ["Ga", 0.1667, 0.3333, 0.3751], ["Ga", 0.3333, 0.6667, 0.3751], ["Ga", 0.3333, 0.1667, 0.3751], ["Ga", 0.5, 0.5, 0.3751], ["Ga", 0.6667, 0.8333, 0.3751], ["Ga", 0.5, 0.0, 0.3751], ["Ga", 0.6667, 0.3333, 0.3751], ["Ga", 0.8333, 0.6667, 0.3751], ["Ga", 0.8333, 0.1667, 0.3751], ["N", 0.1667, 0.6667, 0.3615], ["N", 0.3333, 1.0, 0.3615], ["N", 0.1667, 0.1667, 0.3615], ["N", 0.3333, 0.5, 0.3615], ["N", 0.5, 0.8333, 0.3615], ["N", 0.5, 0.3333, 0.3615], ["N", 0.6667, 0.6667, 0.3615], ["N", 0.8333, 1.0, 0.3615], ["N", 0.6667, 0.1667, 0.3615], ["N", 0.8333, 0.5, 0.3615], ["N", 0.0, 0.8333, 0.3615], ["N", 1.0, 0.3333, 0.3615], ["H", 0.3333, 1.0, 0.3399], ["H", 0.1667, 0.1667, 0.3399], ["H", 0.3333, 0.5, 0.3399], ["H", 0.5, 0.8333, 0.3399], ["H", 0.6667, 0.6667, 0.3399], ["H", 0.6667, 0.1667, 0.3399], ["H", 0.8333, 0.5, 0.3399], ["H", 0.0, 0.8333, 0.3399], ["H", 1.0, 0.3333, 0.3399], ["Ga", 0.9941, 0.4935, 0.0011], ["Ga", 0.1643, 0.8213, 0.997], ["Ga", 0.9978, 1.0, 0.0005], ["Ga", 0.164, 0.3327, 1.0], ["Ga", 0.3406, 0.6641, 0.9972], ["Ga", 0.3242, 0.1621, 0.0001], ["Ga", 0.5028, 0.5032, 0.999], ["Ga", 0.6687, 0.8382, 0.0012], ["Ga", 0.4868, 0.9945, 0.9957], ["Ga", 0.6588, 0.332, 0.0016], ["Ga", 0.8331, 0.6655, 0.9986], ["Ga", 0.8294, 0.1665, 0.0011], ["N", 0.1676, 0.6568, 0.0135], ["N", 0.325, 0.9934, 0.0131], ["N", 0.1629, 0.1676, 0.015], ["N", 0.3338, 0.4981, 0.0128], ["N", 0.4979, 0.8361, 0.0131], ["N", 0.4923, 0.3316, 0.0139], ["N", 0.6704, 0.6702, 0.0145], ["N", 0.8324, 0.0032, 0.0151], ["N", 0.6566, 0.1604, 0.0123], ["N", 0.8307, 0.497, 0.0148], ["N", 0.0015, 0.8313, 0.0121], ["N", 0.9969, 0.331, 0.0144], ["Ga", 0.1677, 0.6658, 0.0546], ["Ga", 0.3323, 0.9986, 0.0542], ["Ga", 0.1665, 0.1669, 0.0553], ["Ga", 0.3338, 0.5005, 0.0544], ["Ga", 0.4993, 0.8343, 0.0543], ["Ga", 0.4984, 0.3334, 0.055], ["Ga", 0.6677, 0.6671, 0.0551], ["Ga", 0.8334, 0.0002, 0.0556], ["Ga", 0.6642, 0.1646, 0.0544], ["Ga", 0.8334, 0.5001, 0.0555], ["Ga", 0.0007, 0.8327, 0.054], ["Ga", 0.0001, 0.3332, 0.0555], ["N", 0.0, 0.5, 0.0687], ["N", 0.1667, 0.8333, 0.0687], ["N", 0.0, 0.0, 0.0687], ["N", 0.1667, 0.3333, 0.0687], ["N", 0.3333, 0.6667, 0.0687], ["N", 0.3333, 0.1667, 0.0687], ["N", 0.5, 0.5, 0.0687], ["N", 0.6667, 0.8333, 0.0687], ["N", 0.5, 0.0, 0.0687], ["N", 0.6667, 0.3333, 0.0687], ["N", 0.8333, 0.6667, 0.0687], ["N", 0.8333, 0.1667, 0.0687], ["Ga", 0.0, 0.5, 0.1103], ["Ga", 0.1667, 0.8333, 0.1103], ["Ga", 0.0, 0.0, 0.1103], ["Ga", 0.1667, 0.3333, 0.1103], ["Ga", 0.3333, 0.6667, 0.1103], ["Ga", 0.3333, 0.1667, 0.1103], ["Ga", 0.5, 0.5, 0.1103], ["Ga", 0.6667, 0.8333, 0.1103], ["Ga", 0.5, 0.0, 0.1103], ["Ga", 0.6667, 0.3333, 0.1103], ["Ga", 0.8333, 0.6667, 0.1103], ["Ga", 0.8333, 0.1667, 0.1103], ["N", 0.1667, 0.6667, 0.1239], ["N", 0.3333, 1.0, 0.1239], ["N", 0.1667, 0.1667, 0.1239], ["N", 0.3333, 0.5, 0.1239], ["N", 0.5, 0.8333, 0.1239], ["N", 0.5, 0.3333, 0.1239], ["N", 0.6667, 0.6667, 0.1239], ["N", 0.8333, 1.0, 0.1239], ["N", 0.6667, 0.1667, 0.1239], ["N", 0.8333, 0.5, 0.1239], ["N", 0.0, 0.8333, 0.1239], ["N", 1.0, 0.3333, 0.1239], ["Ga", 0.1667, 0.6667, 0.1654], ["Ga", 0.3333, 1.0, 0.1654], ["Ga", 0.1667, 0.1667, 0.1654], ["Ga", 0.3333, 0.5, 0.1654], ["Ga", 0.5, 0.8333, 0.1654], ["Ga", 0.5, 0.3333, 0.1654], ["Ga", 0.6667, 0.6667, 0.1654], ["Ga", 0.8333, 1.0, 0.1654], ["Ga", 0.6667, 0.1667, 0.1654], ["Ga", 0.8333, 0.5, 0.1654], ["Ga", 0.0, 0.8333, 0.1654], ["Ga", 1.0, 0.3333, 0.1654], ["N", 0.0, 0.5, 0.179], ["N", 0.1667, 0.8333, 0.179], ["N", 0.0, 0.0, 0.179], ["N", 0.1667, 0.3333, 0.179], ["N", 0.3333, 0.6667, 0.179], ["N", 0.3333, 0.1667, 0.179], ["N", 0.5, 0.5, 0.179], ["N", 0.6667, 0.8333, 0.179], ["N", 0.5, 0.0, 0.179], ["N", 0.6667, 0.3333, 0.179], ["N", 0.8333, 0.6667, 0.179], ["N", 0.8333, 0.1667, 0.179], ["Ga", 0.0, 0.5, 0.2205], ["Ga", 0.1667, 0.8333, 0.2205], ["Ga", 0.0, 0.0, 0.2205], ["Ga", 0.1667, 0.3333, 0.2205], ["Ga", 0.3333, 0.6667, 0.2205], ["Ga", 0.3333, 0.1667, 0.2205], ["Ga", 0.5, 0.5, 0.2205], ["Ga", 0.6667, 0.8333, 0.2205], ["Ga", 0.5, 0.0, 0.2205], ["Ga", 0.6667, 0.3333, 0.2205], ["Ga", 0.8333, 0.6667, 0.2205], ["Ga", 0.8333, 0.1667, 0.2205], ["N", 0.1667, 0.6667, 0.2341], ["N", 0.3333, 1.0, 0.2341], ["N", 0.1667, 0.1667, 0.2341], ["N", 0.3333, 0.5, 0.2341], ["N", 0.5, 0.8333, 0.2341], ["N", 0.5, 0.3333, 0.2341], ["N", 0.6667, 0.6667, 0.2341], ["N", 0.8333, 1.0, 0.2341], ["N", 0.6667, 0.1667, 0.2341], ["N", 0.8333, 0.5, 0.2341], ["N", 0.0, 0.8333, 0.2341], ["N", 1.0, 0.3333, 0.2341], ["H", 0.3333, 1.0, 0.2558], ["H", 0.1667, 0.1667, 0.2558], ["H", 0.3333, 0.5, 0.2558], ["H", 0.5, 0.8333, 0.2558], ["H", 0.6667, 0.6667, 0.2558], ["H", 0.6667, 0.1667, 0.2558], ["H", 0.8333, 0.5, 0.2558], ["H", 0.0, 0.8333, 0.2558], ["H", 1.0, 0.3333, 0.2558], ["N", 0.2274, 0.3656, 0.8399], ["N", 0.0014, 0.6564, 0.9116], ["Si", 0.9379, 0.6335, 0.8779], ["Si", 0.7324, 0.0788, 0.7018], ["N", 0.2753, 0.471, 0.7898], ["Si", 0.1346, 0.4864, 0.6471], ["N", 0.2088, 0.9553, 0.9156], ["Si", 0.1819, 0.104, 0.7063], ["N", 0.3893, 0.6937, 0.7448], ["N", 0.9844, 0.6446, 0.6817], ["Si", 0.5796, 0.4308, 0.8366], ["N", 0.6091, 0.2792, 0.6369], ["Si", 0.0117, 0.2264, 0.7384], ["Si", 0.734, 0.6844, 0.6441], ["N", 0.6411, 0.4725, 0.9119], ["N", 0.1572, 0.8024, 0.6378], ["N", 0.988, 0.1316, 0.8614], ["Si", 0.5016, 0.4953, 0.71], ["N", 0.2085, 0.9177, 0.8121], ["N", 0.9872, 0.2985, 0.9081], ["N", 0.9604, 0.6381, 0.7829], ["N", 0.4282, 0.4364, 0.7453], ["N", 0.6893, 0.86, 0.9611], ["N", 0.6022, 0.2352, 0.7341], ["Si", 0.8324, 0.0075, 0.9491], ["Si", 0.4272, 0.803, 0.8852], ["Si", 0.559, 0.7011, 0.9466], ["Si", 0.0359, 0.8144, 0.7967], ["Si", 0.3067, 0.7729, 0.7242], ["Si", 0.81, 0.79, 0.8446], ["N", 0.1583, 0.3553, 0.6355], ["Si", 0.651, 0.6003, 0.8904], ["Si", 0.5303, 0.874, 0.7482], ["Si", 0.6987, 0.93, 0.6489], ["N", 0.0855, 0.9473, 0.7719], ["Si", 0.6953, 0.8885, 0.8973], ["N", 0.9081, 0.7242, 0.7316], ["Si", 0.2055, 0.3993, 0.6983], ["Si", 0.7516, 0.3465, 0.8484], ["Si", 0.1597, 0.7972, 0.9015], ["N", 0.3303, 0.7734, 0.6875], ["N", 0.8331, 0.1794, 0.9584], ["N", 0.8011, 0.0428, 0.814], ["N", 0.8117, 0.0005, 0.6799], ["N", 0.6483, 0.9205, 0.7205], ["Si", 0.3159, 0.5099, 0.7539], ["Si", 0.1871, 0.4874, 0.8218], ["N", 0.2003, 0.0755, 0.8608], ["N", 0.812, 0.6822, 0.8716], ["N", 0.0619, 0.9465, 0.6903], ["Si", 0.7172, 0.8805, 0.7945], ["Si", 0.0074, 0.3264, 0.9451], ["N", 0.0414, 0.0619, 0.639], ["Si", 0.686, 0.8141, 0.6982], ["Si", 0.7838, 0.305, 0.7396], ["Si", 0.1311, 0.9104, 0.8444], ["N", 0.6304, 0.9556, 0.7774], ["N", 0.1537, 0.738, 0.9596], ["N", 0.421, 0.1803, 0.9095], ["N", 0.9504, 0.444, 0.9552], ["Si", 0.1865, 0.2261, 0.6486], ["N", 0.5748, 0.5305, 0.6375], ["Si", 0.2383, 0.0637, 0.7909], ["Si", 0.7501, 0.6777, 0.7479], ["N", 0.8423, 0.6255, 0.9594], ["Si", 0.5029, 0.3746, 0.7706], ["N", 0.7972, 0.299, 0.7773], ["N", 0.6522, 0.3399, 0.9616], ["N", 0.3503, 0.1202, 0.7128], ["N", 0.1062, 0.4665, 0.6838], ["Si", 0.7912, 0.1318, 0.7843], ["Si", 0.7643, 0.2946, 0.9468], ["Si", 0.5164, 0.3614, 0.6497], ["N", 0.396, 0.1711, 0.7725], ["N", 0.7167, 0.0782, 0.6333], ["N", 0.6659, 0.7417, 0.8179], ["N", 0.0644, 0.1042, 0.7317], ["N", 0.8891, 0.4625, 0.8697], ["N", 0.2825, 0.1423, 0.961], ["Si", 0.9873, 0.6222, 0.9465], ["N", 0.0065, 0.5084, 0.6335], ["Si", 0.8627, 0.3153, 0.8891], ["Si", 0.7996, 0.4704, 0.7878], ["N", 0.1617, 0.3923, 0.7342], ["Si", 0.43, 0.0973, 0.7431], ["Si", 0.9991, 0.6522, 0.6452], ["N", 0.399, 0.6948, 0.9569], ["Si", 0.5983, 0.1233, 0.6481], ["N", 0.1432, 0.3178, 0.9593], ["N", 0.5714, 0.931, 0.8981], ["N", 0.5752, 0.7871, 0.6698], ["Si", 0.2477, 0.1017, 0.896], ["Si", 0.9475, 0.9652, 0.6674], ["Si", 0.9694, 0.9966, 0.7598], ["N", 0.7469, 0.8345, 0.6287], ["N", 0.1963, 0.1741, 0.8084], ["N", 0.6866, 0.5027, 0.7662], ["N", 0.7435, 0.8884, 0.862], ["N", 0.4145, 0.716, 0.8552], ["N", 0.7898, 0.2111, 0.8578], ["N", 0.6215, 0.715, 0.9106], ["N", 0.9368, 0.137, 0.7693], ["N", 0.5562, 0.5521, 0.9605], ["Si", 0.8206, 0.0743, 0.8485], ["Si", 0.998, 0.1491, 0.8978], ["N", 0.4461, 0.97, 0.6387], ["Si", 0.9838, 0.6359, 0.7464], ["N", 0.4162, 0.9693, 0.9559], ["N", 0.8162, 0.7767, 0.6772], ["N", 0.1025, 0.7781, 0.8667], ["N", 0.3063, 0.6527, 0.6412], ["Si", 0.5843, 0.3039, 0.8991], ["N", 0.9888, 0.0355, 0.9618], ["Si", 0.6727, 0.502, 0.9483], ["Si", 0.5326, 0.226, 0.7005], ["N", 0.2925, 0.7627, 0.9079], ["N", 0.3787, 0.5279, 0.6923], ["N", 0.1338, 0.6784, 0.7292], ["N", 0.9636, 0.8462, 0.8272], ["N", 0.1882, 0.2417, 0.6858], ["N", 0.5924, 0.3197, 0.8621], ["N", 0.5378, 0.3788, 0.6881], ["N", 0.638, 0.6612, 0.7201], ["Si", 0.3485, 0.0621, 0.939], ["N", 0.3449, 0.2468, 0.6376], ["N", 0.8548, 0.2128, 0.7225], ["N", 0.621, 0.1389, 0.6849], ["Si", 0.1484, 0.1666, 0.9488], ["N", 0.8055, 0.8383, 0.7679], ["N", 0.4101, 0.9321, 0.7421], ["N", 0.9017, 0.4717, 0.7298], ["Si", 0.4031, 0.6756, 0.6731], ["Si", 0.033, 0.5488, 0.7031], ["Si", 0.1434, 0.183, 0.8435], ["Si", 0.9504, 0.7682, 0.6964], ["Si", 0.3249, 0.7908, 0.9449], ["N", 0.5522, 0.5489, 0.8581], ["N", 0.1505, 0.1694, 0.9116], ["N", 0.8486, 0.011, 0.9129], ["N", 0.7343, 0.4405, 0.821], ["Si", 0.3074, 0.8232, 0.6523], ["N", 0.8635, 0.6615, 0.6315], ["Si", 0.3025, 0.3537, 0.8088], ["N", 0.4738, 0.397, 0.8069], ["N", 0.7233, 0.2763, 0.9115], ["Si", 0.546, 0.6963, 0.8453]]}, "structure_after_r2scan": {"lattice_angstrom": [[9.567, 5.524, 0.0], [-9.567, 5.524, 0.0], [0.0, 0.0, 47.104]], "sites_fractional": [["Ga", 0.9971, 0.4973, 0.5939], ["Ga", 0.1681, 0.8371, 0.597], ["Ga", 0.0023, 0.0077, 0.5988], ["Ga", 0.1644, 0.3377, 0.595], ["Ga", 0.3342, 0.6653, 0.5972], ["Ga", 0.3365, 0.1795, 0.5984], ["Ga", 0.5109, 0.5073, 0.597], ["Ga", 0.6782, 0.834, 0.5919], ["Ga", 0.4911, 0.9938, 0.5969], ["Ga", 0.6606, 0.3287, 0.5968], ["Ga", 0.8411, 0.6666, 0.592], ["Ga", 0.8184, 0.1565, 0.5967], ["N", 0.1703, 0.6687, 0.5819], ["N", 0.3312, 0.0066, 0.5835], ["N", 0.1682, 0.1718, 0.5828], ["N", 0.339, 0.5035, 0.5833], ["N", 0.5019, 0.8314, 0.5835], ["N", 0.5015, 0.3384, 0.582], ["N", 0.6719, 0.6654, 0.5798], ["N", 0.8403, 0.0072, 0.581], ["N", 0.6574, 0.1625, 0.5819], ["N", 0.8292, 0.4924, 0.581], ["N", 0.0058, 0.8426, 0.5823], ["N", 0.9912, 0.3267, 0.5824], ["Ga", 0.1678, 0.6676, 0.5407], ["Ga", 0.3328, 0.0016, 0.5415], ["Ga", 0.167, 0.1667, 0.5414], ["Ga", 0.3349, 0.501, 0.5411], ["Ga", 0.4993, 0.8331, 0.541], ["Ga", 0.5001, 0.3338, 0.541], ["Ga", 0.6665, 0.6653, 0.5394], ["Ga", 0.8362, 0.0026, 0.5402], ["Ga", 0.6656, 0.1665, 0.5408], ["Ga", 0.8319, 0.4977, 0.54], ["Ga", 0.002, 0.8364, 0.5408], ["Ga", 0.9981, 0.3316, 0.5408], ["N", 0.0, 0.5, 0.5269], ["N", 0.1667, 0.8333, 0.5269], ["N", 0.0, 0.0, 0.5269], ["N", 0.1667, 0.3333, 0.5269], ["N", 0.3333, 0.6667, 0.5269], ["N", 0.3333, 0.1667, 0.5269], ["N", 0.5, 0.5, 0.5269], ["N", 0.6667, 0.8333, 0.5269], ["N", 0.5, 0.0, 0.5269], ["N", 0.6667, 0.3333, 0.5269], ["N", 0.8333, 0.6667, 0.5269], ["N", 0.8333, 0.1667, 0.5269], ["Ga", 0.0, 0.5, 0.4854], ["Ga", 0.1667, 0.8333, 0.4854], ["Ga", 0.0, 0.0, 0.4854], ["Ga", 0.1667, 0.3333, 0.4854], ["Ga", 0.3333, 0.6667, 0.4854], ["Ga", 0.3333, 0.1667, 0.4854], ["Ga", 0.5, 0.5, 0.4854], ["Ga", 0.6667, 0.8333, 0.4854], ["Ga", 0.5, 0.0, 0.4854], ["Ga", 0.6667, 0.3333, 0.4854], ["Ga", 0.8333, 0.6667, 0.4854], ["Ga", 0.8333, 0.1667, 0.4854], ["N", 0.1667, 0.6667, 0.4718], ["N", 0.3333, 1.0, 0.4718], ["N", 0.1667, 0.1667, 0.4718], ["N", 0.3333, 0.5, 0.4718], ["N", 0.5, 0.8333, 0.4718], ["N", 0.5, 0.3333, 0.4718], ["N", 0.6667, 0.6667, 0.4718], ["N", 0.8333, 1.0, 0.4718], ["N", 0.6667, 0.1667, 0.4718], ["N", 0.8333, 0.5, 0.4718], ["N", 0.0, 0.8333, 0.4718], ["N", 1.0, 0.3333, 0.4718], ["Ga", 0.1667, 0.6667, 0.4302], ["Ga", 0.3333, 1.0, 0.4302], ["Ga", 0.1667, 0.1667, 0.4302], ["Ga", 0.3333, 0.5, 0.4302], ["Ga", 0.5, 0.8333, 0.4302], ["Ga", 0.5, 0.3333, 0.4302], ["Ga", 0.6667, 0.6667, 0.4302], ["Ga", 0.8333, 1.0, 0.4302], ["Ga", 0.6667, 0.1667, 0.4302], ["Ga", 0.8333, 0.5, 0.4302], ["Ga", 0.0, 0.8333, 0.4302], ["Ga", 1.0, 0.3333, 0.4302], ["N", 0.0, 0.5, 0.4166], ["N", 0.1667, 0.8333, 0.4166], ["N", 0.0, 0.0, 0.4166], ["N", 0.1667, 0.3333, 0.4166], ["N", 0.3333, 0.6667, 0.4166], ["N", 0.3333, 0.1667, 0.4166], ["N", 0.5, 0.5, 0.4166], ["N", 0.6667, 0.8333, 0.4166], ["N", 0.5, 0.0, 0.4166], ["N", 0.6667, 0.3333, 0.4166], ["N", 0.8333, 0.6667, 0.4166], ["N", 0.8333, 0.1667, 0.4166], ["Ga", 0.0, 0.5, 0.3751], ["Ga", 0.1667, 0.8333, 0.3751], ["Ga", 0.0, 0.0, 0.3751], ["Ga", 0.1667, 0.3333, 0.3751], ["Ga", 0.3333, 0.6667, 0.3751], ["Ga", 0.3333, 0.1667, 0.3751], ["Ga", 0.5, 0.5, 0.3751], ["Ga", 0.6667, 0.8333, 0.3751], ["Ga", 0.5, 0.0, 0.3751], ["Ga", 0.6667, 0.3333, 0.3751], ["Ga", 0.8333, 0.6667, 0.3751], ["Ga", 0.8333, 0.1667, 0.3751], ["N", 0.1667, 0.6667, 0.3615], ["N", 0.3333, 1.0, 0.3615], ["N", 0.1667, 0.1667, 0.3615], ["N", 0.3333, 0.5, 0.3615], ["N", 0.5, 0.8333, 0.3615], ["N", 0.5, 0.3333, 0.3615], ["N", 0.6667, 0.6667, 0.3615], ["N", 0.8333, 1.0, 0.3615], ["N", 0.6667, 0.1667, 0.3615], ["N", 0.8333, 0.5, 0.3615], ["N", 0.0, 0.8333, 0.3615], ["N", 1.0, 0.3333, 0.3615], ["H", 0.3333, 1.0, 0.3399], ["H", 0.1667, 0.1667, 0.3399], ["H", 0.3333, 0.5, 0.3399], ["H", 0.5, 0.8333, 0.3399], ["H", 0.6667, 0.6667, 0.3399], ["H", 0.6667, 0.1667, 0.3399], ["H", 0.8333, 0.5, 0.3399], ["H", 0.0, 0.8333, 0.3399], ["H", 1.0, 0.3333, 0.3399], ["Ga", 0.9958, 0.4933, 0.0018], ["Ga", 0.1662, 0.8218, 0.9975], ["Ga", 0.9991, 0.0001, 0.0002], ["Ga", 0.1665, 0.3326, 0.0001], ["Ga", 0.3424, 0.664, 0.9978], ["Ga", 0.3261, 0.162, 0.0002], ["Ga", 0.5053, 0.5038, 0.9994], ["Ga", 0.6701, 0.8382, 0.0011], ["Ga", 0.489, 0.9941, 0.9962], ["Ga", 0.6607, 0.3319, 0.0017], ["Ga", 0.8352, 0.6654, 0.9991], ["Ga", 0.8311, 0.1662, 0.0012], ["N", 0.1694, 0.6574, 0.0133], ["N", 0.3273, 0.9937, 0.0129], ["N", 0.1641, 0.1669, 0.0146], ["N", 0.3358, 0.4982, 0.0128], ["N", 0.4997, 0.8358, 0.0131], ["N", 0.4944, 0.3318, 0.0137], ["N", 0.6725, 0.6709, 0.0143], ["N", 0.8343, 0.003, 0.0148], ["N", 0.6591, 0.1606, 0.0122], ["N", 0.8325, 0.497, 0.0148], ["N", 0.0035, 0.832, 0.012], ["N", 0.9987, 0.3306, 0.0142], ["Ga", 0.1679, 0.6659, 0.0548], ["Ga", 0.3326, 0.9987, 0.0544], ["Ga", 0.1665, 0.1668, 0.0554], ["Ga", 0.334, 0.5004, 0.0546], ["Ga", 0.4996, 0.8343, 0.0545], ["Ga", 0.4985, 0.3334, 0.0551], ["Ga", 0.6679, 0.6674, 0.0552], ["Ga", 0.8335, 0.0001, 0.0557], ["Ga", 0.6644, 0.1646, 0.0546], ["Ga", 0.8334, 0.5002, 0.0557], ["Ga", 0.0009, 0.833, 0.0542], ["Ga", 0.0002, 0.3331, 0.0556], ["N", 0.0, 0.5, 0.0687], ["N", 0.1667, 0.8333, 0.0687], ["N", 0.0, 0.0, 0.0687], ["N", 0.1667, 0.3333, 0.0687], ["N", 0.3333, 0.6667, 0.0687], ["N", 0.3333, 0.1667, 0.0687], ["N", 0.5, 0.5, 0.0687], ["N", 0.6667, 0.8333, 0.0687], ["N", 0.5, 0.0, 0.0687], ["N", 0.6667, 0.3333, 0.0687], ["N", 0.8333, 0.6667, 0.0687], ["N", 0.8333, 0.1667, 0.0687], ["Ga", 0.0, 0.5, 0.1103], ["Ga", 0.1667, 0.8333, 0.1103], ["Ga", 0.0, 0.0, 0.1103], ["Ga", 0.1667, 0.3333, 0.1103], ["Ga", 0.3333, 0.6667, 0.1103], ["Ga", 0.3333, 0.1667, 0.1103], ["Ga", 0.5, 0.5, 0.1103], ["Ga", 0.6667, 0.8333, 0.1103], ["Ga", 0.5, 0.0, 0.1103], ["Ga", 0.6667, 0.3333, 0.1103], ["Ga", 0.8333, 0.6667, 0.1103], ["Ga", 0.8333, 0.1667, 0.1103], ["N", 0.1667, 0.6667, 0.1239], ["N", 0.3333, 1.0, 0.1239], ["N", 0.1667, 0.1667, 0.1239], ["N", 0.3333, 0.5, 0.1239], ["N", 0.5, 0.8333, 0.1239], ["N", 0.5, 0.3333, 0.1239], ["N", 0.6667, 0.6667, 0.1239], ["N", 0.8333, 1.0, 0.1239], ["N", 0.6667, 0.1667, 0.1239], ["N", 0.8333, 0.5, 0.1239], ["N", 0.0, 0.8333, 0.1239], ["N", 1.0, 0.3333, 0.1239], ["Ga", 0.1667, 0.6667, 0.1654], ["Ga", 0.3333, 1.0, 0.1654], ["Ga", 0.1667, 0.1667, 0.1654], ["Ga", 0.3333, 0.5, 0.1654], ["Ga", 0.5, 0.8333, 0.1654], ["Ga", 0.5, 0.3333, 0.1654], ["Ga", 0.6667, 0.6667, 0.1654], ["Ga", 0.8333, 1.0, 0.1654], ["Ga", 0.6667, 0.1667, 0.1654], ["Ga", 0.8333, 0.5, 0.1654], ["Ga", 0.0, 0.8333, 0.1654], ["Ga", 1.0, 0.3333, 0.1654], ["N", 0.0, 0.5, 0.179], ["N", 0.1667, 0.8333, 0.179], ["N", 0.0, 0.0, 0.179], ["N", 0.1667, 0.3333, 0.179], ["N", 0.3333, 0.6667, 0.179], ["N", 0.3333, 0.1667, 0.179], ["N", 0.5, 0.5, 0.179], ["N", 0.6667, 0.8333, 0.179], ["N", 0.5, 0.0, 0.179], ["N", 0.6667, 0.3333, 0.179], ["N", 0.8333, 0.6667, 0.179], ["N", 0.8333, 0.1667, 0.179], ["Ga", 0.0, 0.5, 0.2205], ["Ga", 0.1667, 0.8333, 0.2205], ["Ga", 0.0, 0.0, 0.2205], ["Ga", 0.1667, 0.3333, 0.2205], ["Ga", 0.3333, 0.6667, 0.2205], ["Ga", 0.3333, 0.1667, 0.2205], ["Ga", 0.5, 0.5, 0.2205], ["Ga", 0.6667, 0.8333, 0.2205], ["Ga", 0.5, 0.0, 0.2205], ["Ga", 0.6667, 0.3333, 0.2205], ["Ga", 0.8333, 0.6667, 0.2205], ["Ga", 0.8333, 0.1667, 0.2205], ["N", 0.1667, 0.6667, 0.2341], ["N", 0.3333, 1.0, 0.2341], ["N", 0.1667, 0.1667, 0.2341], ["N", 0.3333, 0.5, 0.2341], ["N", 0.5, 0.8333, 0.2341], ["N", 0.5, 0.3333, 0.2341], ["N", 0.6667, 0.6667, 0.2341], ["N", 0.8333, 1.0, 0.2341], ["N", 0.6667, 0.1667, 0.2341], ["N", 0.8333, 0.5, 0.2341], ["N", 0.0, 0.8333, 0.2341], ["N", 1.0, 0.3333, 0.2341], ["H", 0.3333, 1.0, 0.2558], ["H", 0.1667, 0.1667, 0.2558], ["H", 0.3333, 0.5, 0.2558], ["H", 0.5, 0.8333, 0.2558], ["H", 0.6667, 0.6667, 0.2558], ["H", 0.6667, 0.1667, 0.2558], ["H", 0.8333, 0.5, 0.2558], ["H", 0.0, 0.8333, 0.2558], ["H", 1.0, 0.3333, 0.2558], ["N", 0.2472, 0.3734, 0.8436], ["N", 0.0035, 0.6564, 0.9118], ["Si", 0.9442, 0.6343, 0.8781], ["Si", 0.7353, 0.0839, 0.7022], ["N", 0.2985, 0.4988, 0.795], ["Si", 0.1365, 0.4893, 0.6478], ["N", 0.2176, 0.9554, 0.9149], ["Si", 0.185, 0.1093, 0.7068], ["N", 0.393, 0.7008, 0.7458], ["N", 0.9878, 0.6492, 0.682], ["Si", 0.5861, 0.434, 0.837], ["N", 0.6067, 0.2788, 0.637], ["Si", 0.0161, 0.2324, 0.7394], ["Si", 0.7354, 0.6868, 0.6445], ["N", 0.6479, 0.4749, 0.9121], ["N", 0.1594, 0.8043, 0.6376], ["N", 0.9899, 0.1296, 0.8613], ["Si", 0.5044, 0.5009, 0.7108], ["N", 0.2163, 0.924, 0.8124], ["N", 0.9927, 0.2991, 0.9078], ["N", 0.9659, 0.6428, 0.7834], ["N", 0.4324, 0.446, 0.7472], ["N", 0.6888, 0.86, 0.9605], ["N", 0.6059, 0.2388, 0.7345], ["Si", 0.8313, 0.0076, 0.9488], ["Si", 0.4122, 0.7834, 0.8836], ["Si", 0.5599, 0.699, 0.947], ["Si", 0.0436, 0.8196, 0.7966], ["Si", 0.3094, 0.7787, 0.7245], ["Si", 0.8185, 0.786, 0.844], ["N", 0.158, 0.3573, 0.6357], ["Si", 0.6591, 0.6029, 0.8909], ["Si", 0.5331, 0.8809, 0.7486], ["Si", 0.6998, 0.9319, 0.6493], ["N", 0.0912, 0.9547, 0.7725], ["Si", 0.6914, 0.8834, 0.8965], ["N", 0.9104, 0.7266, 0.7319], ["Si", 0.209, 0.405, 0.6999], ["Si", 0.7562, 0.3498, 0.8486], ["Si", 0.1618, 0.7953, 0.9021], ["N", 0.3323, 0.7774, 0.688], ["N", 0.8358, 0.1797, 0.9579], ["N", 0.803, 0.0441, 0.8141], ["N", 0.8127, 0.003, 0.6805], ["N", 0.6485, 0.9253, 0.7206], ["Si", 0.324, 0.5227, 0.756], ["Si", 0.2758, 0.5338, 0.8317], ["N", 0.2065, 0.0774, 0.861], ["N", 0.8206, 0.6847, 0.8719], ["N", 0.0655, 0.9512, 0.6908], ["Si", 0.7232, 0.8846, 0.7939], ["Si", 0.0107, 0.326, 0.9452], ["N", 0.0425, 0.0647, 0.6395], ["Si", 0.6882, 0.8191, 0.6987], ["Si", 0.7876, 0.3088, 0.7399], ["Si", 0.1385, 0.9124, 0.8448], ["N", 0.6352, 0.9601, 0.7775], ["N", 0.1575, 0.7409, 0.9591], ["N", 0.4253, 0.1834, 0.9097], ["N", 0.9529, 0.4438, 0.9547], ["Si", 0.1868, 0.2295, 0.6493], ["N", 0.5775, 0.5318, 0.6374], ["Si", 0.2434, 0.0699, 0.7915], ["Si", 0.7543, 0.6833, 0.7481], ["N", 0.846, 0.6268, 0.9594], ["Si", 0.508, 0.3799, 0.7711], ["N", 0.8007, 0.303, 0.7776], ["N", 0.6551, 0.3398, 0.9612], ["N", 0.3541, 0.127, 0.7134], ["N", 0.1087, 0.4696, 0.6848], ["Si", 0.7931, 0.1351, 0.7845], ["Si", 0.769, 0.2967, 0.9468], ["Si", 0.5165, 0.3634, 0.6501], ["N", 0.3993, 0.1782, 0.7729], ["N", 0.7192, 0.0812, 0.6338], ["N", 0.6728, 0.742, 0.8161], ["N", 0.0699, 0.111, 0.7325], ["N", 0.8982, 0.4647, 0.8692], ["N", 0.2829, 0.1386, 0.9608], ["Si", 0.9903, 0.6224, 0.9469], ["N", 0.0081, 0.5109, 0.6341], ["Si", 0.8684, 0.3174, 0.8893], ["Si", 0.8035, 0.4741, 0.7878], ["N", 0.168, 0.4, 0.7366], ["Si", 0.4329, 0.103, 0.7436], ["Si", 0.0013, 0.6555, 0.6455], ["N", 0.4001, 0.6925, 0.9568], ["Si", 0.6001, 0.1252, 0.6485], ["N", 0.1468, 0.3172, 0.959], ["N", 0.5617, 0.9164, 0.891], ["N", 0.577, 0.7887, 0.6702], ["Si", 0.2526, 0.1027, 0.8965], ["Si", 0.9496, 0.9686, 0.668], ["Si", 0.9748, 0.0033, 0.7602], ["N", 0.7468, 0.8359, 0.629], ["N", 0.198, 0.1808, 0.8095], ["N", 0.6911, 0.5074, 0.7665], ["N", 0.7349, 0.8739, 0.8608], ["N", 0.4008, 0.6875, 0.8513], ["N", 0.7958, 0.2145, 0.8575], ["N", 0.621, 0.714, 0.9103], ["N", 0.9408, 0.1425, 0.7699], ["N", 0.5589, 0.5514, 0.9603], ["Si", 0.8242, 0.0784, 0.8482], ["Si", 0.9979, 0.1474, 0.898], ["N", 0.4492, 0.9706, 0.6388], ["Si", 0.9871, 0.6396, 0.7468], ["N", 0.4224, 0.9687, 0.9551], ["N", 0.8196, 0.7807, 0.6776], ["N", 0.1096, 0.7779, 0.8667], ["N", 0.3076, 0.655, 0.6418], ["Si", 0.5893, 0.3061, 0.8997], ["N", 0.9878, 0.0332, 0.9608], ["Si", 0.6769, 0.5027, 0.9487], ["Si", 0.5363, 0.2311, 0.701], ["N", 0.2888, 0.7503, 0.9076], ["N", 0.3813, 0.5327, 0.6934], ["N", 0.1371, 0.683, 0.7296], ["N", 0.9724, 0.8492, 0.8273], ["N", 0.1895, 0.247, 0.6866], ["N", 0.5983, 0.3236, 0.8625], ["N", 0.5396, 0.3832, 0.6888], ["N", 0.6413, 0.6664, 0.7207], ["Si", 0.3536, 0.0624, 0.9392], ["N", 0.3451, 0.2506, 0.6377], ["N", 0.8591, 0.2169, 0.723], ["N", 0.625, 0.1447, 0.6851], ["Si", 0.1494, 0.1641, 0.9489], ["N", 0.8119, 0.8458, 0.7674], ["N", 0.4124, 0.9378, 0.7425], ["N", 0.9057, 0.4755, 0.7302], ["Si", 0.405, 0.6791, 0.6737], ["Si", 0.036, 0.5534, 0.7034], ["Si", 0.1496, 0.1847, 0.8449], ["Si", 0.9538, 0.7723, 0.6968], ["Si", 0.3268, 0.789, 0.9454], ["N", 0.5643, 0.5572, 0.8581], ["N", 0.149, 0.1636, 0.9113], ["N", 0.842, 0.0111, 0.9118], ["N", 0.7387, 0.4428, 0.8211], ["Si", 0.3085, 0.8241, 0.6524], ["N", 0.8652, 0.6644, 0.6318], ["Si", 0.3084, 0.3572, 0.81], ["N", 0.4783, 0.3984, 0.8076], ["N", 0.7281, 0.2776, 0.9112], ["Si", 0.5694, 0.7092, 0.8454]]}, "definitions": "The barrier for holes is the channel's valence edge less the insulator's, and that for electrons is the insulator's conduction edge less the channel's. By our own rule, the glass's valence edge passes over one filled level for every 20 anions, which in oxides usually puts it 0.2 to 0.7 eV under the highest, and with nitrogen can put it further. Its conduction edge passes over up to as many empty levels that are spread over fewer than ten atoms.", "run_times": ["r²SCAN and HSE06 on the channel's crystal (4 atoms): 11 s on 16 vCPUs (Intel Xeon).", "melt, quench and vibrations of the glass with PET-MAD, 6 runs (133 atoms): 1,193 to 2,616 s each on 4 vCPUs (AMD EPYC, Intel Xeon).", "r²SCAN relaxation of the glass in the DFT code, 4 runs (133 atoms): 79 to 290 s each on 16 vCPUs (AMD EPYC, Intel Xeon).", "levels of the glass in the DFT code, once with HSE06 and twice with dielectric-dependent PBE0, 4 runs (133 atoms): 159 to 554 s each on 16 vCPUs (AMD EPYC).", "r²SCAN relaxation of the glass in the DFT code, with no result, 2 runs: 426 to 489 s each on 16 vCPUs (AMD EPYC, Intel Xeon).", "melt and quench of the insulator on the channel with PET-MAD, 10 runs (314 atoms): 800 to 1,929 s each on 16 vCPUs (AMD EPYC, Intel Xeon).", "r²SCAN relaxation of the stack in the DFT code, 10 runs (404 atoms): 319 to 2,938 s each on 16 vCPUs (AMD EPYC, Intel Xeon)."]}